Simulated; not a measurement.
{"material": "amorphous P₀.₆Ti₀.₄O₂.₃ on GaN", "family": "amorphous insulators on GaN and silicon carbide", "design": {"channel": "GaN", "host": "P", "guest": "Ti", "share": 0.4, "nitrogen": 0}, "what": "one periodic stack of amorphous P₀.₆Ti₀.₄O₂.₃ and GaN(0001), with two interfaces", "formula": "Ga120Ti13H18N120O85P20", "method": "Quenched from the melt with the learned potential PET-MAD, and partly relaxed in r²SCAN with the channel's inner planes held. The barriers use this stack's line-up, HSE06 edges for the channel, and dielectric-dependent PBE0 edges for the vibrating glass. The channel is two mirrored halves, whose backs are capped with hydrogen and face each other across a gap.", "check_against_measurements": {"summary": "Barriers for holes were compared with 18 photoemission values from three groups, mostly of simple oxides on GaN. A change of insulator within one group's values was 0.63 eV off, against 1.03 eV for predicting no change, but among the metal oxides alone it was hardly better than predicting no change. Barriers for electrons failed the same check (1.6 eV off, no better than no change), and oxynitrides, the interface's own dipole and the other properties are unchecked.", "properties": {"barrier for holes": {"bar": "missed, with an error in a change of 0.63 eV, where 0.5 was allowed and predicting no change gives 1.03", "least_change_taken_as_resolved": "0.65 eV"}}, "failed": {"barrier for electrons": "an error in a change of 1.63 eV, against a bar of 0.50 and 1.60 for predicting no change"}}, "known_limit": "Against 12 measured cases on GaN and SiC, ten of this method's conduction edges were within about 0.8 eV, as often high as low. MgO's was about 3 eV too low, and that of an oxide of Al and Ti 1.5 eV too high. So a change in the barrier for electrons between insulators was no better than predicting none.", "caveats": ["By our own rule, a cell is partly crystallised if its cations' strongest Bragg peak is over half a perfect crystal's. Glassy ones have 0.15 to 0.4 of it, and some lie between.", "The hybrid's gaps of these glasses can miss those of real films by about 2 eV either way. Silica's is 9.9 eV against a measured 8.9 (Afanas'ev and Stesmans, 2000), and MgO's barriers on GaN are 2.3 eV for holes and 0.1 for electrons, against a measured 1.2 and 2.8 (Supardan and colleagues, 2019)."], "quench_ps": 14.1, "partly_crystallised": false, "strongest_bragg_peak_of_the_cations": 0.234, "barriers_ev": {"electrons": 2.148, "holes": 1.004}, "r2scan_gap_at_one_k_point_ev": 1.355, "largest_force_left_ev_angstrom": 0.07, "structure_from_learned_potential": {"lattice_angstrom": [[9.567, 5.524, 0.0], [-9.567, 5.524, 0.0], [0.0, 0.0, 48.63]], "sites_fractional": [["Ga", 0.9976, 0.5004, 0.5766], ["Ga", 0.1609, 0.8384, 0.5795], ["Ga", 0.9935, 0.9957, 0.5749], ["Ga", 0.1536, 0.3236, 0.5761], ["Ga", 0.327, 0.6644, 0.5754], ["Ga", 0.3376, 0.1647, 0.5737], ["Ga", 0.4889, 0.491, 0.5782], ["Ga", 0.6576, 0.8285, 0.5768], ["Ga", 0.4904, 0.9912, 0.5771], ["Ga", 0.6688, 0.3338, 0.5767], ["Ga", 0.8291, 0.6607, 0.5772], ["Ga", 0.8236, 0.1621, 0.5732], ["N", 0.1633, 0.6717, 0.5646], ["N", 0.327, 0.9915, 0.5626], ["N", 0.1654, 0.1632, 0.5639], ["N", 0.3228, 0.4929, 0.5647], ["N", 0.4944, 0.8282, 0.5624], ["N", 0.5027, 0.3358, 0.5632], ["N", 0.659, 0.6598, 0.5659], ["N", 0.8252, 0.9925, 0.5624], ["N", 0.6552, 0.16, 0.5638], ["N", 0.8339, 0.5009, 0.5624], ["N", 0.9934, 0.83, 0.564], ["N", 0.9929, 0.3317, 0.5627], ["Ga", 0.1662, 0.6683, 0.524], ["Ga", 0.3323, 0.9974, 0.5232], ["Ga", 0.1667, 0.1663, 0.5232], ["Ga", 0.3324, 0.4992, 0.5238], ["Ga", 0.4997, 0.8332, 0.523], ["Ga", 0.5015, 0.3347, 0.5233], ["Ga", 0.6659, 0.6656, 0.5244], ["Ga", 0.8319, 0.9981, 0.5228], ["Ga", 0.664, 0.1657, 0.5234], ["Ga", 0.8338, 0.5005, 0.5231], ["Ga", 0.9998, 0.8323, 0.5237], ["Ga", 0.9995, 0.3342, 0.5229], ["N", 0.0, 0.5, 0.5104], ["N", 0.1667, 0.8333, 0.5104], ["N", 0.0, 0.0, 0.5104], ["N", 0.1667, 0.3333, 0.5104], ["N", 0.3333, 0.6667, 0.5104], ["N", 0.3333, 0.1667, 0.5104], ["N", 0.5, 0.5, 0.5104], ["N", 0.6667, 0.8333, 0.5104], ["N", 0.5, 0.0, 0.5104], ["N", 0.6667, 0.3333, 0.5104], ["N", 0.8333, 0.6667, 0.5104], ["N", 0.8333, 0.1667, 0.5104], ["Ga", 0.0, 0.5, 0.4701], ["Ga", 0.1667, 0.8333, 0.4701], ["Ga", 0.0, 0.0, 0.4701], ["Ga", 0.1667, 0.3333, 0.4701], ["Ga", 0.3333, 0.6667, 0.4701], ["Ga", 0.3333, 0.1667, 0.4701], ["Ga", 0.5, 0.5, 0.4701], ["Ga", 0.6667, 0.8333, 0.4701], ["Ga", 0.5, 0.0, 0.4701], ["Ga", 0.6667, 0.3333, 0.4701], ["Ga", 0.8333, 0.6667, 0.4701], ["Ga", 0.8333, 0.1667, 0.4701], ["N", 0.1667, 0.6667, 0.457], ["N", 0.3333, 1.0, 0.457], ["N", 0.1667, 0.1667, 0.457], ["N", 0.3333, 0.5, 0.457], ["N", 0.5, 0.8333, 0.457], ["N", 0.5, 0.3333, 0.457], ["N", 0.6667, 0.6667, 0.457], ["N", 0.8333, 1.0, 0.457], ["N", 0.6667, 0.1667, 0.457], ["N", 0.8333, 0.5, 0.457], ["N", 0.0, 0.8333, 0.457], ["N", 1.0, 0.3333, 0.457], ["Ga", 0.1667, 0.6667, 0.4167], ["Ga", 0.3333, 1.0, 0.4167], ["Ga", 0.1667, 0.1667, 0.4167], ["Ga", 0.3333, 0.5, 0.4167], ["Ga", 0.5, 0.8333, 0.4167], ["Ga", 0.5, 0.3333, 0.4167], ["Ga", 0.6667, 0.6667, 0.4167], ["Ga", 0.8333, 1.0, 0.4167], ["Ga", 0.6667, 0.1667, 0.4167], ["Ga", 0.8333, 0.5, 0.4167], ["Ga", 0.0, 0.8333, 0.4167], ["Ga", 1.0, 0.3333, 0.4167], ["N", 0.0, 0.5, 0.4036], ["N", 0.1667, 0.8333, 0.4036], ["N", 0.0, 0.0, 0.4036], ["N", 0.1667, 0.3333, 0.4036], ["N", 0.3333, 0.6667, 0.4036], ["N", 0.3333, 0.1667, 0.4036], ["N", 0.5, 0.5, 0.4036], ["N", 0.6667, 0.8333, 0.4036], ["N", 0.5, 0.0, 0.4036], ["N", 0.6667, 0.3333, 0.4036], ["N", 0.8333, 0.6667, 0.4036], ["N", 0.8333, 0.1667, 0.4036], ["Ga", 0.0, 0.5, 0.3633], ["Ga", 0.1667, 0.8333, 0.3633], ["Ga", 0.0, 0.0, 0.3633], ["Ga", 0.1667, 0.3333, 0.3633], ["Ga", 0.3333, 0.6667, 0.3633], ["Ga", 0.3333, 0.1667, 0.3633], ["Ga", 0.5, 0.5, 0.3633], ["Ga", 0.6667, 0.8333, 0.3633], ["Ga", 0.5, 0.0, 0.3633], ["Ga", 0.6667, 0.3333, 0.3633], ["Ga", 0.8333, 0.6667, 0.3633], ["Ga", 0.8333, 0.1667, 0.3633], ["N", 0.1667, 0.6667, 0.3502], ["N", 0.3333, 1.0, 0.3502], ["N", 0.1667, 0.1667, 0.3502], ["N", 0.3333, 0.5, 0.3502], ["N", 0.5, 0.8333, 0.3502], ["N", 0.5, 0.3333, 0.3502], ["N", 0.6667, 0.6667, 0.3502], ["N", 0.8333, 1.0, 0.3502], ["N", 0.6667, 0.1667, 0.3502], ["N", 0.8333, 0.5, 0.3502], ["N", 0.0, 0.8333, 0.3502], ["N", 1.0, 0.3333, 0.3502], ["H", 0.3333, 1.0, 0.3292], ["H", 0.1667, 0.1667, 0.3292], ["H", 0.3333, 0.5, 0.3292], ["H", 0.5, 0.8333, 0.3292], ["H", 0.6667, 0.6667, 0.3292], ["H", 0.6667, 0.1667, 0.3292], ["H", 0.8333, 0.5, 0.3292], ["H", 0.0, 0.8333, 0.3292], ["H", 1.0, 0.3333, 0.3292], ["Ga", 0.0002, 0.498, 0.9991], ["Ga", 0.1677, 0.8357, 0.0004], ["Ga", 0.0016, 0.9997, 0.0037], ["Ga", 0.1655, 0.3373, 0.9989], ["Ga", 0.3374, 0.6678, 0.0015], ["Ga", 0.3356, 0.1714, 0.0011], ["Ga", 0.5037, 0.5044, 0.0011], ["Ga", 0.6716, 0.8382, 0.9992], ["Ga", 0.4983, 0.9984, 0.9988], ["Ga", 0.6638, 0.3341, 0.9994], ["Ga", 0.8373, 0.6704, 0.0002], ["Ga", 0.8359, 0.1649, 0.0008], ["N", 0.1679, 0.6672, 0.0121], ["N", 0.3341, 0.0026, 0.013], ["N", 0.1684, 0.1721, 0.0127], ["N", 0.3344, 0.4994, 0.0134], ["N", 0.5042, 0.8361, 0.0132], ["N", 0.5022, 0.3377, 0.0143], ["N", 0.6718, 0.6725, 0.0131], ["N", 0.8346, 0.0, 0.0146], ["N", 0.667, 0.1671, 0.0116], ["N", 0.8333, 0.4998, 0.0117], ["N", 0.0025, 0.8322, 0.0154], ["N", 0.999, 0.3328, 0.0136], ["Ga", 0.1665, 0.6666, 0.053], ["Ga", 0.3335, 0.0002, 0.0533], ["Ga", 0.1674, 0.1684, 0.0534], ["Ga", 0.3333, 0.4993, 0.0534], ["Ga", 0.5014, 0.8342, 0.0533], ["Ga", 0.5008, 0.3343, 0.0538], ["Ga", 0.668, 0.6683, 0.0533], ["Ga", 0.8327, 0.9995, 0.0541], ["Ga", 0.6666, 0.1667, 0.0527], ["Ga", 0.8334, 0.4999, 0.0527], ["Ga", 0.0002, 0.8325, 0.0544], ["Ga", 0.0001, 0.3332, 0.0533], ["N", 0.0, 0.5, 0.0666], ["N", 0.1667, 0.8333, 0.0666], ["N", 0.0, 0.0, 0.0666], ["N", 0.1667, 0.3333, 0.0666], ["N", 0.3333, 0.6667, 0.0666], ["N", 0.3333, 0.1667, 0.0666], ["N", 0.5, 0.5, 0.0666], ["N", 0.6667, 0.8333, 0.0666], ["N", 0.5, 0.0, 0.0666], ["N", 0.6667, 0.3333, 0.0666], ["N", 0.8333, 0.6667, 0.0666], ["N", 0.8333, 0.1667, 0.0666], ["Ga", 0.0, 0.5, 0.1068], ["Ga", 0.1667, 0.8333, 0.1068], ["Ga", 0.0, 0.0, 0.1068], ["Ga", 0.1667, 0.3333, 0.1068], ["Ga", 0.3333, 0.6667, 0.1068], ["Ga", 0.3333, 0.1667, 0.1068], ["Ga", 0.5, 0.5, 0.1068], ["Ga", 0.6667, 0.8333, 0.1068], ["Ga", 0.5, 0.0, 0.1068], ["Ga", 0.6667, 0.3333, 0.1068], ["Ga", 0.8333, 0.6667, 0.1068], ["Ga", 0.8333, 0.1667, 0.1068], ["N", 0.1667, 0.6667, 0.12], ["N", 0.3333, 1.0, 0.12], ["N", 0.1667, 0.1667, 0.12], ["N", 0.3333, 0.5, 0.12], ["N", 0.5, 0.8333, 0.12], ["N", 0.5, 0.3333, 0.12], ["N", 0.6667, 0.6667, 0.12], ["N", 0.8333, 1.0, 0.12], ["N", 0.6667, 0.1667, 0.12], ["N", 0.8333, 0.5, 0.12], ["N", 0.0, 0.8333, 0.12], ["N", 1.0, 0.3333, 0.12], ["Ga", 0.1667, 0.6667, 0.1602], ["Ga", 0.3333, 1.0, 0.1602], ["Ga", 0.1667, 0.1667, 0.1602], ["Ga", 0.3333, 0.5, 0.1602], ["Ga", 0.5, 0.8333, 0.1602], ["Ga", 0.5, 0.3333, 0.1602], ["Ga", 0.6667, 0.6667, 0.1602], ["Ga", 0.8333, 1.0, 0.1602], ["Ga", 0.6667, 0.1667, 0.1602], ["Ga", 0.8333, 0.5, 0.1602], ["Ga", 0.0, 0.8333, 0.1602], ["Ga", 1.0, 0.3333, 0.1602], ["N", 0.0, 0.5, 0.1734], ["N", 0.1667, 0.8333, 0.1734], ["N", 0.0, 0.0, 0.1734], ["N", 0.1667, 0.3333, 0.1734], ["N", 0.3333, 0.6667, 0.1734], ["N", 0.3333, 0.1667, 0.1734], ["N", 0.5, 0.5, 0.1734], ["N", 0.6667, 0.8333, 0.1734], ["N", 0.5, 0.0, 0.1734], ["N", 0.6667, 0.3333, 0.1734], ["N", 0.8333, 0.6667, 0.1734], ["N", 0.8333, 0.1667, 0.1734], ["Ga", 0.0, 0.5, 0.2136], ["Ga", 0.1667, 0.8333, 0.2136], ["Ga", 0.0, 0.0, 0.2136], ["Ga", 0.1667, 0.3333, 0.2136], ["Ga", 0.3333, 0.6667, 0.2136], ["Ga", 0.3333, 0.1667, 0.2136], ["Ga", 0.5, 0.5, 0.2136], ["Ga", 0.6667, 0.8333, 0.2136], ["Ga", 0.5, 0.0, 0.2136], ["Ga", 0.6667, 0.3333, 0.2136], ["Ga", 0.8333, 0.6667, 0.2136], ["Ga", 0.8333, 0.1667, 0.2136], ["N", 0.1667, 0.6667, 0.2268], ["N", 0.3333, 1.0, 0.2268], ["N", 0.1667, 0.1667, 0.2268], ["N", 0.3333, 0.5, 0.2268], ["N", 0.5, 0.8333, 0.2268], ["N", 0.5, 0.3333, 0.2268], ["N", 0.6667, 0.6667, 0.2268], ["N", 0.8333, 1.0, 0.2268], ["N", 0.6667, 0.1667, 0.2268], ["N", 0.8333, 0.5, 0.2268], ["N", 0.0, 0.8333, 0.2268], ["N", 1.0, 0.3333, 0.2268], ["H", 0.3333, 1.0, 0.2478], ["H", 0.1667, 0.1667, 0.2478], ["H", 0.3333, 0.5, 0.2478], ["H", 0.5, 0.8333, 0.2478], ["H", 0.6667, 0.6667, 0.2478], ["H", 0.6667, 0.1667, 0.2478], ["H", 0.8333, 0.5, 0.2478], ["H", 0.0, 0.8333, 0.2478], ["H", 1.0, 0.3333, 0.2478], ["O", 0.0849, 0.2747, 0.6132], ["Ti", 0.3486, 0.7761, 0.691], ["O", 0.3419, 0.8344, 0.7802], ["O", 0.9623, 0.3938, 0.6593], ["O", 0.9897, 0.3197, 0.9211], ["O", 0.1515, 0.1361, 0.755], ["O", 0.475, 0.7995, 0.6573], ["P", 0.781, 0.0131, 0.9444], ["O", 0.1243, 0.9587, 0.6673], ["Ti", 0.2873, 0.0634, 0.6366], ["O", 0.5025, 0.4413, 0.7218], ["O", 0.6255, 0.3302, 0.9619], ["P", 0.2714, 0.7689, 0.754], ["O", 0.563, 0.2324, 0.698], ["O", 0.669, 0.6408, 0.918], ["O", 0.7234, 0.4302, 0.6623], ["O", 0.4738, 0.9793, 0.962], ["P", 0.4877, 0.2668, 0.9454], ["O", 0.4335, 0.4319, 0.6146], ["Ti", 0.8039, 0.7733, 0.7021], ["O", 0.7541, 0.59, 0.7027], ["O", 0.2747, 0.0382, 0.8748], ["O", 0.8452, 0.7096, 0.8044], ["P", 0.2659, 0.5261, 0.7368], ["O", 0.9788, 0.6669, 0.6579], ["P", 0.1468, 0.918, 0.6966], ["O", 0.8737, 0.998, 0.9221], ["O", 0.404, 0.7886, 0.9188], ["O", 0.6841, 0.1546, 0.6643], ["O", 0.4907, 0.1759, 0.8474], ["O", 0.625, 0.5821, 0.7648], ["P", 0.4198, 0.2078, 0.8208], ["O", 0.5438, 0.5502, 0.9647], ["O", 0.1407, 0.843, 0.9623], ["O", 0.4133, 0.5635, 0.9238], ["O", 0.1755, 0.3658, 0.7396], ["O", 0.9705, 0.9719, 0.8167], ["O", 0.4693, 0.9304, 0.6143], ["O", 0.9431, 0.1654, 0.7511], ["O", 0.3749, 0.6788, 0.9647], ["O", 0.0372, 0.526, 0.6141], ["Ti", 0.6106, 0.4229, 0.6902], ["P", 0.3479, 0.653, 0.9343], ["O", 0.8597, 0.1372, 0.9638], ["O", 0.8328, 0.8056, 0.6664], ["O", 0.6208, 0.7062, 0.721], ["Ti", 0.8554, 0.4899, 0.6364], ["O", 0.8457, 0.9621, 0.7173], ["P", 0.006, 0.843, 0.9539], ["O", 0.1526, 0.7941, 0.7462], ["O", 0.489, 0.3839, 0.9263], ["O", 0.2789, 0.1893, 0.8323], ["O", 0.3667, 0.9119, 0.8441], ["O", 0.2006, 0.596, 0.7548], ["P", 0.8907, 0.1142, 0.7209], ["Ti", 0.1027, 0.9429, 0.7512], ["O", 0.2744, 0.4457, 0.65], ["O", 0.0059, 0.8693, 0.9224], ["Ti", 0.9655, 0.7954, 0.6423], ["P", 0.4015, 0.0315, 0.8639], ["O", 0.6813, 0.0362, 0.9261], ["P", 0.0215, 0.019, 0.9114], ["O", 0.7002, 0.8771, 0.9611], ["O", 0.9945, 0.4697, 0.9619], ["O", 0.4906, 0.0229, 0.8867], ["O", 0.2168, 0.6506, 0.6635], ["O", 0.1902, 0.5614, 0.9282], ["O", 0.7781, 0.15, 0.7125], ["P", 0.368, 0.3841, 0.6433], ["O", 0.2112, 0.8245, 0.6918], ["O", 0.482, 0.4307, 0.6652], ["O", 0.105, 0.8869, 0.7885], ["O", 0.2737, 0.2234, 0.6445], ["O", 0.1623, 0.3766, 0.9621], ["O", 0.4091, 0.5679, 0.7505], ["O", 0.3403, 0.6682, 0.6145], ["O", 0.3923, 0.1447, 0.6081], ["O", 0.9328, 0.1255, 0.6534], ["O", 0.3898, 0.1014, 0.7991], ["P", 0.0715, 0.4144, 0.9432], ["O", 0.428, 0.0823, 0.6588], ["O", 0.2822, 0.571, 0.7071], ["O", 0.7448, 0.368, 0.611], ["O", 0.1442, 0.1413, 0.9221], ["O", 0.0024, 0.9968, 0.8804], ["Ti", 0.8717, 0.2235, 0.6759], ["O", 0.7639, 0.4398, 0.7788], ["P", 0.5446, 0.5459, 0.9333], ["Ti", 0.1269, 0.0273, 0.8496], ["O", 0.4949, 0.9728, 0.6942], ["O", 0.1177, 0.2933, 0.7903], ["O", 0.0016, 0.9679, 0.9668], ["O", 0.3738, 0.8046, 0.73], ["O", 0.8237, 0.1299, 0.6103], ["P", 0.5455, 0.1109, 0.6797], ["O", 0.6054, 0.802, 0.6144], ["O", 0.8781, 0.7042, 0.9625], ["O", 0.148, 0.8926, 0.6165], ["O", 0.2312, 0.0335, 0.7169], ["O", 0.0055, 0.2106, 0.7003], ["Ti", 0.1497, 0.5113, 0.6422], ["O", 0.3597, 0.2131, 0.9641], ["O", 0.8544, 0.6573, 0.615], ["O", 0.0023, 0.8405, 0.7122], ["O", 0.5258, 0.3622, 0.8138], ["O", 0.4776, 0.1572, 0.9258], ["O", 0.9227, 0.8842, 0.7655], ["P", 0.1013, 0.2381, 0.7628], ["Ti", 0.6918, 0.5135, 0.7947], ["P", 0.4759, 0.8034, 0.6262], ["O", 0.1419, 0.6711, 0.8158], ["P", 0.9544, 0.1358, 0.6226], ["O", 0.1141, 0.8763, 0.8387], ["Ti", 0.2338, 0.8396, 0.8143], ["P", 0.9517, 0.8592, 0.7969], ["O", 0.973, 0.0108, 0.6134], ["Ti", 0.4976, 0.9915, 0.9255], ["P", 0.5485, 0.5735, 0.7386]]}, "structure_after_r2scan": {"lattice_angstrom": [[9.567, 5.524, 0.0], [-9.567, 5.524, 0.0], [0.0, 0.0, 48.63]], "sites_fractional": [["Ga", 0.0005, 0.501, 0.5775], ["Ga", 0.1644, 0.84, 0.5799], ["Ga", 0.9964, 0.9968, 0.5752], ["Ga", 0.1566, 0.3245, 0.5763], ["Ga", 0.3296, 0.6656, 0.5761], ["Ga", 0.3409, 0.1656, 0.5746], ["Ga", 0.4917, 0.4915, 0.5785], ["Ga", 0.6603, 0.8293, 0.577], ["Ga", 0.4933, 0.9926, 0.5776], ["Ga", 0.6723, 0.3347, 0.5775], ["Ga", 0.833, 0.6621, 0.578], ["Ga", 0.8266, 0.1633, 0.5742], ["N", 0.1663, 0.6727, 0.5648], ["N", 0.3302, 0.9929, 0.5629], ["N", 0.1688, 0.1639, 0.564], ["N", 0.3258, 0.4942, 0.565], ["N", 0.4966, 0.829, 0.5626], ["N", 0.5059, 0.3365, 0.5635], ["N", 0.6621, 0.6606, 0.5661], ["N", 0.8279, 0.9937, 0.5627], ["N", 0.6585, 0.1608, 0.5641], ["N", 0.8372, 0.5026, 0.5627], ["N", 0.9967, 0.8314, 0.5643], ["N", 0.9955, 0.3323, 0.563], ["Ga", 0.1665, 0.6685, 0.5243], ["Ga", 0.3326, 0.9976, 0.5234], ["Ga", 0.1672, 0.1665, 0.5234], ["Ga", 0.3327, 0.4995, 0.524], ["Ga", 0.4998, 0.8333, 0.5232], ["Ga", 0.502, 0.3347, 0.5236], ["Ga", 0.6664, 0.6656, 0.5246], ["Ga", 0.8321, 0.9984, 0.523], ["Ga", 0.6645, 0.1658, 0.5237], ["Ga", 0.8343, 0.5007, 0.5235], ["Ga", 0.0, 0.8323, 0.524], ["Ga", 0.9996, 0.3343, 0.5232], ["N", 0.0, 0.5, 0.5104], ["N", 0.1667, 0.8333, 0.5104], ["N", 0.0, 0.0, 0.5104], ["N", 0.1667, 0.3333, 0.5104], ["N", 0.3333, 0.6667, 0.5104], ["N", 0.3333, 0.1667, 0.5104], ["N", 0.5, 0.5, 0.5104], ["N", 0.6667, 0.8333, 0.5104], ["N", 0.5, 0.0, 0.5104], ["N", 0.6667, 0.3333, 0.5104], ["N", 0.8333, 0.6667, 0.5104], ["N", 0.8333, 0.1667, 0.5104], ["Ga", 0.0, 0.5, 0.4701], ["Ga", 0.1667, 0.8333, 0.4701], ["Ga", 0.0, 0.0, 0.4701], ["Ga", 0.1667, 0.3333, 0.4701], ["Ga", 0.3333, 0.6667, 0.4701], ["Ga", 0.3333, 0.1667, 0.4701], ["Ga", 0.5, 0.5, 0.4701], ["Ga", 0.6667, 0.8333, 0.4701], ["Ga", 0.5, 0.0, 0.4701], ["Ga", 0.6667, 0.3333, 0.4701], ["Ga", 0.8333, 0.6667, 0.4701], ["Ga", 0.8333, 0.1667, 0.4701], ["N", 0.1667, 0.6667, 0.457], ["N", 0.3333, 1.0, 0.457], ["N", 0.1667, 0.1667, 0.457], ["N", 0.3333, 0.5, 0.457], ["N", 0.5, 0.8333, 0.457], ["N", 0.5, 0.3333, 0.457], ["N", 0.6667, 0.6667, 0.457], ["N", 0.8333, 1.0, 0.457], ["N", 0.6667, 0.1667, 0.457], ["N", 0.8333, 0.5, 0.457], ["N", 0.0, 0.8333, 0.457], ["N", 1.0, 0.3333, 0.457], ["Ga", 0.1667, 0.6667, 0.4167], ["Ga", 0.3333, 1.0, 0.4167], ["Ga", 0.1667, 0.1667, 0.4167], ["Ga", 0.3333, 0.5, 0.4167], ["Ga", 0.5, 0.8333, 0.4167], ["Ga", 0.5, 0.3333, 0.4167], ["Ga", 0.6667, 0.6667, 0.4167], ["Ga", 0.8333, 1.0, 0.4167], ["Ga", 0.6667, 0.1667, 0.4167], ["Ga", 0.8333, 0.5, 0.4167], ["Ga", 0.0, 0.8333, 0.4167], ["Ga", 1.0, 0.3333, 0.4167], ["N", 0.0, 0.5, 0.4036], ["N", 0.1667, 0.8333, 0.4036], ["N", 0.0, 0.0, 0.4036], ["N", 0.1667, 0.3333, 0.4036], ["N", 0.3333, 0.6667, 0.4036], ["N", 0.3333, 0.1667, 0.4036], ["N", 0.5, 0.5, 0.4036], ["N", 0.6667, 0.8333, 0.4036], ["N", 0.5, 0.0, 0.4036], ["N", 0.6667, 0.3333, 0.4036], ["N", 0.8333, 0.6667, 0.4036], ["N", 0.8333, 0.1667, 0.4036], ["Ga", 0.0, 0.5, 0.3633], ["Ga", 0.1667, 0.8333, 0.3633], ["Ga", 0.0, 0.0, 0.3633], ["Ga", 0.1667, 0.3333, 0.3633], ["Ga", 0.3333, 0.6667, 0.3633], ["Ga", 0.3333, 0.1667, 0.3633], ["Ga", 0.5, 0.5, 0.3633], ["Ga", 0.6667, 0.8333, 0.3633], ["Ga", 0.5, 0.0, 0.3633], ["Ga", 0.6667, 0.3333, 0.3633], ["Ga", 0.8333, 0.6667, 0.3633], ["Ga", 0.8333, 0.1667, 0.3633], ["N", 0.1667, 0.6667, 0.3502], ["N", 0.3333, 1.0, 0.3502], ["N", 0.1667, 0.1667, 0.3502], ["N", 0.3333, 0.5, 0.3502], ["N", 0.5, 0.8333, 0.3502], ["N", 0.5, 0.3333, 0.3502], ["N", 0.6667, 0.6667, 0.3502], ["N", 0.8333, 1.0, 0.3502], ["N", 0.6667, 0.1667, 0.3502], ["N", 0.8333, 0.5, 0.3502], ["N", 0.0, 0.8333, 0.3502], ["N", 1.0, 0.3333, 0.3502], ["H", 0.3333, 1.0, 0.3292], ["H", 0.1667, 0.1667, 0.3292], ["H", 0.3333, 0.5, 0.3292], ["H", 0.5, 0.8333, 0.3292], ["H", 0.6667, 0.6667, 0.3292], ["H", 0.6667, 0.1667, 0.3292], ["H", 0.8333, 0.5, 0.3292], ["H", 0.0, 0.8333, 0.3292], ["H", 1.0, 0.3333, 0.3292], ["Ga", 0.0005, 0.4985, 0.9992], ["Ga", 0.1682, 0.836, 0.0005], ["Ga", 0.0024, 0.0006, 0.0034], ["Ga", 0.1662, 0.339, 0.9987], ["Ga", 0.3381, 0.6689, 0.0013], ["Ga", 0.3366, 0.1724, 0.0007], ["Ga", 0.5044, 0.5057, 0.0011], ["Ga", 0.6722, 0.8392, 0.9987], ["Ga", 0.4991, 0.9996, 0.9984], ["Ga", 0.6642, 0.3351, 0.999], ["Ga", 0.8381, 0.6714, 0.0002], ["Ga", 0.8367, 0.1654, 0.0004], ["N", 0.1686, 0.6678, 0.0122], ["N", 0.3349, 0.0034, 0.0128], ["N", 0.1695, 0.1734, 0.0125], ["N", 0.3352, 0.501, 0.0134], ["N", 0.5053, 0.8374, 0.013], ["N", 0.5028, 0.3388, 0.0141], ["N", 0.6728, 0.674, 0.013], ["N", 0.8354, 0.0006, 0.0145], ["N", 0.6682, 0.1685, 0.0114], ["N", 0.8336, 0.5007, 0.0118], ["N", 0.0035, 0.8333, 0.0154], ["N", 0.9993, 0.3331, 0.0136], ["Ga", 0.1666, 0.6667, 0.0529], ["Ga", 0.3337, 0.0003, 0.053], ["Ga", 0.1676, 0.1687, 0.0531], ["Ga", 0.3333, 0.4996, 0.0533], ["Ga", 0.5016, 0.8346, 0.053], ["Ga", 0.5007, 0.3344, 0.0536], ["Ga", 0.6682, 0.6687, 0.0531], ["Ga", 0.8327, 0.9996, 0.0539], ["Ga", 0.6667, 0.1668, 0.0524], ["Ga", 0.8332, 0.5, 0.0526], ["Ga", 0.0003, 0.8327, 0.0544], ["Ga", 0.0, 0.3331, 0.0533], ["N", 0.0, 0.5, 0.0666], ["N", 0.1667, 0.8333, 0.0666], ["N", 0.0, 0.0, 0.0666], ["N", 0.1667, 0.3333, 0.0666], ["N", 0.3333, 0.6667, 0.0666], ["N", 0.3333, 0.1667, 0.0666], ["N", 0.5, 0.5, 0.0666], ["N", 0.6667, 0.8333, 0.0666], ["N", 0.5, 0.0, 0.0666], ["N", 0.6667, 0.3333, 0.0666], ["N", 0.8333, 0.6667, 0.0666], ["N", 0.8333, 0.1667, 0.0666], ["Ga", 0.0, 0.5, 0.1068], ["Ga", 0.1667, 0.8333, 0.1068], ["Ga", 0.0, 0.0, 0.1068], ["Ga", 0.1667, 0.3333, 0.1068], ["Ga", 0.3333, 0.6667, 0.1068], ["Ga", 0.3333, 0.1667, 0.1068], ["Ga", 0.5, 0.5, 0.1068], ["Ga", 0.6667, 0.8333, 0.1068], ["Ga", 0.5, 0.0, 0.1068], ["Ga", 0.6667, 0.3333, 0.1068], ["Ga", 0.8333, 0.6667, 0.1068], ["Ga", 0.8333, 0.1667, 0.1068], ["N", 0.1667, 0.6667, 0.12], ["N", 0.3333, 1.0, 0.12], ["N", 0.1667, 0.1667, 0.12], ["N", 0.3333, 0.5, 0.12], ["N", 0.5, 0.8333, 0.12], ["N", 0.5, 0.3333, 0.12], ["N", 0.6667, 0.6667, 0.12], ["N", 0.8333, 1.0, 0.12], ["N", 0.6667, 0.1667, 0.12], ["N", 0.8333, 0.5, 0.12], ["N", 0.0, 0.8333, 0.12], ["N", 1.0, 0.3333, 0.12], ["Ga", 0.1667, 0.6667, 0.1602], ["Ga", 0.3333, 1.0, 0.1602], ["Ga", 0.1667, 0.1667, 0.1602], ["Ga", 0.3333, 0.5, 0.1602], ["Ga", 0.5, 0.8333, 0.1602], ["Ga", 0.5, 0.3333, 0.1602], ["Ga", 0.6667, 0.6667, 0.1602], ["Ga", 0.8333, 1.0, 0.1602], ["Ga", 0.6667, 0.1667, 0.1602], ["Ga", 0.8333, 0.5, 0.1602], ["Ga", 0.0, 0.8333, 0.1602], ["Ga", 1.0, 0.3333, 0.1602], ["N", 0.0, 0.5, 0.1734], ["N", 0.1667, 0.8333, 0.1734], ["N", 0.0, 0.0, 0.1734], ["N", 0.1667, 0.3333, 0.1734], ["N", 0.3333, 0.6667, 0.1734], ["N", 0.3333, 0.1667, 0.1734], ["N", 0.5, 0.5, 0.1734], ["N", 0.6667, 0.8333, 0.1734], ["N", 0.5, 0.0, 0.1734], ["N", 0.6667, 0.3333, 0.1734], ["N", 0.8333, 0.6667, 0.1734], ["N", 0.8333, 0.1667, 0.1734], ["Ga", 0.0, 0.5, 0.2136], ["Ga", 0.1667, 0.8333, 0.2136], ["Ga", 0.0, 0.0, 0.2136], ["Ga", 0.1667, 0.3333, 0.2136], ["Ga", 0.3333, 0.6667, 0.2136], ["Ga", 0.3333, 0.1667, 0.2136], ["Ga", 0.5, 0.5, 0.2136], ["Ga", 0.6667, 0.8333, 0.2136], ["Ga", 0.5, 0.0, 0.2136], ["Ga", 0.6667, 0.3333, 0.2136], ["Ga", 0.8333, 0.6667, 0.2136], ["Ga", 0.8333, 0.1667, 0.2136], ["N", 0.1667, 0.6667, 0.2268], ["N", 0.3333, 1.0, 0.2268], ["N", 0.1667, 0.1667, 0.2268], ["N", 0.3333, 0.5, 0.2268], ["N", 0.5, 0.8333, 0.2268], ["N", 0.5, 0.3333, 0.2268], ["N", 0.6667, 0.6667, 0.2268], ["N", 0.8333, 1.0, 0.2268], ["N", 0.6667, 0.1667, 0.2268], ["N", 0.8333, 0.5, 0.2268], ["N", 0.0, 0.8333, 0.2268], ["N", 1.0, 0.3333, 0.2268], ["H", 0.3333, 1.0, 0.2478], ["H", 0.1667, 0.1667, 0.2478], ["H", 0.3333, 0.5, 0.2478], ["H", 0.5, 0.8333, 0.2478], ["H", 0.6667, 0.6667, 0.2478], ["H", 0.6667, 0.1667, 0.2478], ["H", 0.8333, 0.5, 0.2478], ["H", 0.0, 0.8333, 0.2478], ["H", 1.0, 0.3333, 0.2478], ["O", 0.0935, 0.2754, 0.6134], ["Ti", 0.3666, 0.78, 0.6926], ["O", 0.3404, 0.8069, 0.7836], ["O", 0.9734, 0.3986, 0.6599], ["O", 0.9915, 0.3228, 0.9213], ["O", 0.1657, 0.133, 0.7585], ["O", 0.4864, 0.8066, 0.6576], ["P", 0.785, 0.0143, 0.9438], ["O", 0.1413, 0.9575, 0.6687], ["Ti", 0.3009, 0.066, 0.6374], ["O", 0.5148, 0.4494, 0.7212], ["O", 0.6261, 0.336, 0.9617], ["P", 0.2849, 0.7611, 0.7555], ["O", 0.5788, 0.2386, 0.6992], ["O", 0.6692, 0.6436, 0.9186], ["O", 0.7325, 0.4335, 0.6619], ["O", 0.4819, 0.9885, 0.9612], ["P", 0.4893, 0.2699, 0.9448], ["O", 0.442, 0.4337, 0.6151], ["Ti", 0.8251, 0.7757, 0.7033], ["O", 0.7691, 0.5902, 0.7034], ["O", 0.2825, 0.0304, 0.8735], ["O", 0.8476, 0.6931, 0.8049], ["P", 0.2875, 0.5256, 0.7366], ["O", 0.9926, 0.6664, 0.6581], ["P", 0.1623, 0.918, 0.6982], ["O", 0.8782, 0.9981, 0.9218], ["O", 0.403, 0.7951, 0.9184], ["O", 0.698, 0.1595, 0.6657], ["O", 0.4902, 0.1544, 0.8426], ["O", 0.641, 0.5733, 0.7649], ["P", 0.4169, 0.1884, 0.8166], ["O", 0.5395, 0.5543, 0.9648], ["O", 0.1418, 0.8415, 0.9624], ["O", 0.4132, 0.5701, 0.9237], ["O", 0.2059, 0.3648, 0.7396], ["O", 0.9744, 0.954, 0.8175], ["O", 0.4753, 0.9343, 0.6147], ["O", 0.9668, 0.175, 0.7512], ["O", 0.3747, 0.6871, 0.9645], ["O", 0.0476, 0.529, 0.6145], ["Ti", 0.6221, 0.4269, 0.6905], ["P", 0.3477, 0.6598, 0.9341], ["O", 0.863, 0.1375, 0.9635], ["O", 0.8499, 0.8087, 0.6673], ["O", 0.6469, 0.7154, 0.7232], ["Ti", 0.8657, 0.4909, 0.6367], ["O", 0.8798, 0.9725, 0.7175], ["P", 0.008, 0.8429, 0.9539], ["O", 0.1721, 0.7951, 0.7476], ["O", 0.4855, 0.3875, 0.9267], ["O", 0.2729, 0.1572, 0.8288], ["O", 0.3676, 0.8919, 0.8449], ["O", 0.212, 0.5883, 0.7538], ["P", 0.9134, 0.121, 0.7212], ["Ti", 0.1236, 0.9418, 0.7543], ["O", 0.2819, 0.4453, 0.6502], ["O", 0.0088, 0.8679, 0.9224], ["Ti", 0.9786, 0.7965, 0.6431], ["P", 0.4071, 0.0212, 0.8622], ["O", 0.6865, 0.0387, 0.9253], ["P", 0.0252, 0.0169, 0.9106], ["O", 0.7026, 0.879, 0.9607], ["O", 0.9939, 0.4718, 0.962], ["O", 0.5026, 0.0277, 0.8853], ["O", 0.2306, 0.6524, 0.6651], ["O", 0.1897, 0.5674, 0.9283], ["O", 0.794, 0.1471, 0.7132], ["P", 0.3777, 0.3859, 0.6438], ["O", 0.2294, 0.8263, 0.694], ["O", 0.4922, 0.4345, 0.6655], ["O", 0.1097, 0.8647, 0.7911], ["O", 0.2847, 0.2245, 0.6453], ["O", 0.1649, 0.3839, 0.9622], ["O", 0.4309, 0.5769, 0.7514], ["O", 0.3474, 0.6724, 0.6152], ["O", 0.4029, 0.1479, 0.6085], ["O", 0.9451, 0.1285, 0.6539], ["O", 0.3961, 0.0964, 0.7928], ["P", 0.0725, 0.4191, 0.9431], ["O", 0.4427, 0.0886, 0.6599], ["O", 0.3078, 0.5741, 0.7072], ["O", 0.7559, 0.368, 0.611], ["O", 0.1479, 0.1394, 0.9213], ["O", 0.0065, 0.9909, 0.8799], ["Ti", 0.8872, 0.2287, 0.6766], ["O", 0.7671, 0.4205, 0.7821], ["P", 0.5427, 0.5498, 0.9334], ["Ti", 0.1268, 0.0037, 0.8492], ["O", 0.5083, 0.9781, 0.6958], ["O", 0.1388, 0.3063, 0.7904], ["O", 0.005, 0.9687, 0.9666], ["O", 0.3926, 0.8058, 0.7322], ["O", 0.832, 0.1336, 0.6112], ["P", 0.5598, 0.1161, 0.681], ["O", 0.6125, 0.8068, 0.6145], ["O", 0.8791, 0.7054, 0.9627], ["O", 0.1584, 0.8967, 0.6171], ["O", 0.2435, 0.0339, 0.7185], ["O", 0.0246, 0.2244, 0.7005], ["Ti", 0.1622, 0.5174, 0.6431], ["O", 0.361, 0.2095, 0.9636], ["O", 0.8649, 0.6603, 0.6156], ["O", 0.0183, 0.8339, 0.7132], ["O", 0.5183, 0.3473, 0.8124], ["O", 0.4844, 0.1652, 0.9245], ["O", 0.9393, 0.8739, 0.7663], ["P", 0.1229, 0.243, 0.7638], ["Ti", 0.6916, 0.496, 0.7959], ["P", 0.4839, 0.8083, 0.6266], ["O", 0.1393, 0.6307, 0.8208], ["P", 0.9627, 0.1378, 0.623], ["O", 0.1065, 0.8443, 0.8417], ["Ti", 0.2217, 0.7975, 0.8176], ["P", 0.9569, 0.841, 0.7979], ["O", 0.9785, 0.0116, 0.6137], ["Ti", 0.5044, 0.9992, 0.9246], ["P", 0.5679, 0.5782, 0.7394]]}, "definitions": "The barrier for holes is the channel's valence edge less the insulator's, and that for electrons is the insulator's conduction edge less the channel's. By our own rule, the glass's valence edge passes over one filled level for every 20 anions, which in oxides usually puts it 0.2 to 0.7 eV under the highest, and with nitrogen can put it further. Its conduction edge passes over up to as many empty levels that are spread over fewer than ten atoms.", "run_times": ["r²SCAN and HSE06 on the channel's crystal (4 atoms): 11 s on 16 vCPUs (Intel Xeon).", "melt, quench and vibrations of the glass with PET-MAD, 6 runs (109 atoms): 1,399 to 1,584 s each on 4 vCPUs (AMD EPYC, Intel Xeon).", "r²SCAN relaxation of the glass in the DFT code, 6 runs (109 atoms): 301 to 1,093 s each on 16 vCPUs (AMD EPYC, Intel Xeon).", "levels of the glass in the DFT code, once with HSE06 and twice with dielectric-dependent PBE0, 6 runs (109 atoms): 375 to 1,435 s each on 16 vCPUs (AMD EPYC, Intel Xeon).", "melt and quench of the insulator on the channel with PET-MAD, 10 runs (286 atoms): 1,087 to 2,784 s each on 16 vCPUs (AMD EPYC, Intel Xeon).", "r²SCAN relaxation of the stack in the DFT code, 10 runs (376 atoms): 444 to 765 s each on 16 vCPUs (AMD EPYC, Intel Xeon)."]}